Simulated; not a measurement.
{"formula": "FeWO4", "space_group": "Pbcn", "property": "refractive index and optical absorption", "method": {"name": "r²SCAN+U by independent particles, moved to HSE06's gap, without excitons, local fields, phonons or spin–orbit coupling", "program": "dft", "known_error": "We have no test on magnets, and in our tests on 54 other crystals with direct gaps over 1.2 eV, it missed the refractive index measured below the gap by 3% on average."}, "notes": ["In a magnet one shift for all transitions is crude, and those within an ion's own shell, which colour many such crystals, are missing. If p, d or f levels of W form a band edge, spin–orbit coupling mixes them, which can brighten a weak or forbidden transition, though not one that parity forbids.", "The onsets share the error of HSE06's gap. In our tests on 44 magnetic insulators of 3d metals, HSE06 missed the measured gap, mostly an edge of absorption, by 0.7 eV on average, and was usually too wide.", "Coordinates of k are in the reciprocal axes of the conventional cell.", "The remaining notes are on the crystal's structure and ground state.", "In our tests on oxides, the gap in r²SCAN with a U missed measured ones by 0.5 eV on average, and was about as often too wide as too narrow.", "With spin–orbit coupling a gap in r²SCAN+U is usually too narrow, so it needn't be nearer the real one than the gap without.", "r²SCAN+U can choose the wrong magnetic order, or give one to a crystal that really has none."], "caution": "Some of these results are doubtful; see the notes after them.", "structure": {"cell": {"a": 4.708, "b": 5.71, "c": 10.152}, "sites": [["Fe", "4a", 0, 0, 0], ["W", "4c", 0, 0.3715, 0.25], ["O", "8d", 0.1918, 0.2965, 0.0958], ["O", "8d", 0.2429, 0.0701, 0.3215]], "relaxed_in": "r²SCAN+U (U = 2.5 eV on Fe and 3 eV on W)", "starting_structure": "a calculated one from the Alexandria database"}, "values": {"refractive_index_at_long_wavelengths": 2.34, "electronic_permittivity": 5.49, "refractive_index_at_589_nm": 2.55, "refractive_index_at_589_nm_by_polarisation": {"along a": 2.56, "along b": 2.4, "along c": 2.69}, "birefringence_at_long_wavelengths": 0.218, "birefringence_at_589_nm": 0.294, "abbe_number": null, "onset_of_direct_absorption_at_1_per_μm_eV": 2.06, "onset_above_band_gap_eV": 0.06, "onset_of_direct_absorption_at_10_per_μm_eV": 3.47, "direct_absorption_at_589_nm_per_μm": 1.8, "efficiency_of_an_ideal_solar_cell_0.5_μm_thick_by_direct_absorption_percent": 16.1}, "measured": ["Measured on FeWO4 (ferberite, P2/c): refractive index 2.4 (at 671 nm).", "Measured on FeWO4 (ferberite, P2/c): refractive index 2.305 (single listed value for biaxial crystal).", "Measured on FeWO4 (ferberite): refractive index 2.4 (at 671 nm, Li line).", "Measured on FeWO4 (ferberite, P2/c): refractive index 2.25 (at 589 nm, single value listed)."], "ground_state": {"method": "r²SCAN+U", "program": "dft", "energy_above_hull_meV_per_atom": 41, "magnetic_order": "antiferromagnetic"}, "notes_on_the_results": {"notes": ["Every transition is moved up by 0.31 eV, which makes the least direct gap 2.03 eV, as in HSE06. The band gap in HSE06 is 2.00 eV, and without phonons nothing is absorbed between the two.", "The transition across r²SCAN+U's least direct gap, at a point near k = (0, 0.07, 0), is forbidden or nearly so: its Kane energy 2|p|²/m is under 0.01 eV. The first transition at that point whose mean Kane energy is 1 eV or more lies 2.56 eV higher.", "The polarisations' onsets lie close together: their spread, from where one reaches 1 per μm to where all do, is 0.08 eV.", "Up to 9 eV, the mean ε₂, smoothed by 0.1 eV, has peaks of 0.73 at 2.3 eV, 5.6 at 4.6 eV and 6.5 at 5.7 eV.", "Light of 589 nm lies above the direct gap, so the index there is the real part of a complex one, which we haven't tested and which can change fast with the wavelength. The mean index doesn't rise from 656 nm to 486, where it is 2.48 and 2.45, so it has no Abbe number.", "Sunlight (AM1.5G) offers 14.7 mA/cm² above the band gap of 2.00 eV, of which a film 500 nm thick on a mirror, with no reflection at its front, absorbs 10.3. With only the radiative loss of a perfect absorber with that gap, a film's efficiency would be 16.1%.", "Spin–orbit coupling, which is left out, narrows the band gap by an estimated 0.16 eV, and may move the onsets by as much. The absorption at 589 nm could then be much stronger.", "The remaining notes are on the crystal's structure and ground state.", "The crystal lies 41 meV per atom above another structure of this formula, a measured one (COD 9008124) in space group P2/c."]}, "run_times": {"this_property": ["HSE06 single point with band energies, 2 runs (24 atoms, 24 k-points, bands at 7 k-points, spin-polarised): 83 s to 1.9 min each on 16 vCPUs (Intel Xeon).", "PBEsol+U single point, 2 runs (24 atoms, 12 k-points, spin-polarised): 25 to 29 s each on 4 vCPUs (Intel Xeon).", "PBEsol+U search for the lowest filling of the orbitals (24 atoms, 12 k-points, spin-polarised, light settings): 3.0 min on 4 vCPUs (Intel Xeon).", "r²SCAN+U single point with independent-particle optics (24 atoms, 144 k-points, 72-point k-mesh for the optics, 212 bands, k·p interpolation between the k-points, spin-polarised): 2.1 min on 16 vCPUs (Intel Xeon).", "r²SCAN+U single point with independent-particle optics (24 atoms, 144 k-points, 1 k-point for the optics, 73 empty bands, spin-polarised): 72 s on 16 vCPUs (AMD EPYC).", "Together these used 2.0 vCPU-hours."]}}